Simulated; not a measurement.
{"formula": "Y2CuSi", "space_group": "Amm2", "property": "relaxed structure and formation energy", "method": {"name": "r²SCAN", "program": "dft", "known_error": "On alloys and other crystals with few anions or none in our tests, it missed measured formation enthalpies by 0.05 eV per atom and volumes by 1.5% on average. Its competing phases and elements may have used one too. Put on one zero, their energies agreed within 0.13 meV per atom in nine of ten, but about one magnetic run in fifty ended in another state."}, "notes": ["A learned potential took the relaxation's first steps, and DFT finished it. No distortion of lower symmetry was looked for, except any that an order of spins or orbitals brings, so the crystal may be unstable against one.", "The hull is built from a list of measured and predicted phases of these elements, in the same method. Most of those were relaxed by a learned potential and then loosely by DFT, which in a few left the potential's cell as it was.", "In our tests the cohesive energies of 22 transition metals missed by 0.4 eV per atom on average, and a compound carries its elements' errors in proportion.", "The states at the Fermi level are averaged over about 0.1 eV.", "A label such as Y1 counts that element's sites, in the structure's order.", "The formation energy is relative to hcp Y (ferromagnetic in r²SCAN, unlike the real metal; the moments lower that metal by about 40 meV per Y atom), fcc Cu and diamond Si."], "caution": "Some of these results are doubtful; see the notes after them.", "structure": {"cell": {"a": 4.074, "b": 4.068, "c": 10.715}, "sites": [["Y", "2a", 0, 0, 0], ["Y", "2b", 0.5, 0, 0.2796], ["Cu", "2a", 0, 0, 0.7041], ["Si", "2b", 0.5, 0, 0.5691]], "relaxed_in": "r²SCAN", "before_relaxation": {"source": "a calculated one from the Alexandria database", "space_group": "Amm2", "cell": {"a": 4.087, "b": 4.075, "c": 10.715}, "sites": [["Y", "2a", 0, 0, 0], ["Y", "2b", 0.5, 0, 0.2801], ["Cu", "2a", 0, 0, 0.7054], ["Si", "2b", 0.5, 0, 0.5678]]}}, "values": {"formation_energy_eV_per_atom": -0.595, "energy_above_hull_meV_per_atom": 15, "cohesive_energy_eV_per_atom": 4.8, "band_gap_eV": 0.0, "states_at_fermi_level_per_eV_per_atom": 0.68, "unenhanced_sommerfeld_coefficient_mJ_per_K2_per_mol_of_atoms": 1.61, "density_g_per_cm3": 5.04, "volume_Å3_per_atom": 22.2, "magnetic_order": "ferromagnetic", "kind_of_order_is_decided_in_this_method": false, "net_moment_μB_per_formula_unit": 0.35, "dimensions_of_bonding": 3, "is_polar": true, "nearest_neighbours_Å": {"Cu–Si": 2.5, "Y–Si": 2.97, "Y–Cu": 2.99}, "neighbours": {"Y1": "4 Si at 2.97 Å, 3 Cu (2 at 2.99 and 1 at 3.17 Å) and 6 Y (2 at 3.62 and 4 at 3.72 Å)", "Y2": "4 Cu at 2.99 Å, 3 Si (2 at 3.04 and 1 at 3.10 Å) and 6 Y (2 at 3.62 and 4 at 3.72 Å)", "Cu": "2 Si at 2.50 Å (109° apart) and 7 Y (6 at 2.99 and 1 at 3.17 Å)", "Si": "2 Cu at 2.50 Å (109° apart) and 7 Y (4 at 2.97, 2 at 3.04 and 1 at 3.10 Å)"}, "lowest_mixture_of_other_formulas": [{"formula": "Y3CuSi2", "space_group": "Pnma", "share_of_atoms": 0.75, "formation_energy_eV_per_atom": -0.732, "structure_is_from": "Alexandria"}, {"formula": "YCu", "space_group": "Pnma", "share_of_atoms": 0.25, "formation_energy_eV_per_atom": -0.242, "structure_is_from": "the Materials Project"}], "energy_above_that_mixture_meV_per_atom": 15}, "notes_on_the_results": {"notes": ["Learned potentials relaxed some other structures of this formula and put them higher, and DFT didn't calculate them. The nearest is in space group Fm-3m, and is estimated to lie about 135 meV per atom higher.", "The relaxed crystal is itself among the listed phases, one from Alexandria.", "The magnetic order is undecided, since the lowest states are too close to rank with confidence. DFT often gives a metal weak moments that the real one lacks, so this one's may not be real."]}, "run_times": {"relaxation_and_ground_state": ["The learned potential PET-MAD, first guess at the structure, which DFT may not use (4 atoms): 10 s on 4 vCPUs (Intel Xeon).", "r²SCAN single point, 9 runs: from 9 s (4 atoms, 420 k-points, light settings) to 63 s (8 atoms, 210 k-points, spin-polarised, light settings) on 4 vCPUs (AMD EPYC), summing to 3.9 min.", "r²SCAN single point, 2 runs (8 atoms, 240 k-points, spin-polarised, light settings): 30 s each on 16 vCPUs (AMD EPYC).", "r²SCAN relaxation (4 atoms, 400 k-points, 5 steps): 17 s on 4 vCPUs (AMD EPYC).", "r²SCAN relaxation, 5 runs (4 atoms): from 19 s (2,304 k-points, 4 steps) to 66 s (2,304 k-points, spin-polarised, 4 steps) on 16 vCPUs (AMD EPYC), summing to 3.3 min.", "r²SCAN single point with band energies (4 atoms, 2,304 k-points, bands at 375 k-points, spin-polarised): 48 s on 16 vCPUs (AMD EPYC).", "Together these used 99 vCPU-minutes."]}}